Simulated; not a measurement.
{"series": "CCF2* → CCF* + F*, on the clean faces of conductors", "what_changes": "the face", "about": "These values are gathered from the members' own records, and the series may have further members that aren't given here. A pair of members is compared in the methods that have both. The methods disagree on it if two put it in opposite orders, each by more than any stated margin, and it's otherwise too close to tell if one is within that margin. Signs are counted likewise. A percentage is null where the mean size is within the margin. Agreement between methods doesn't show that they're right.", "quantities": [{"quantity": "the reaction's energy, in eV", "methods_and_checks": ["Plane-wave PAW DFT. rev-vdW-DF2 made the structures and vibrations, from starts that learned potentials proposed, and r²SCAN+rVV10, optB88-vdW and RPBE are single points on those structures. optB88-vdW is close kin to rev-vdW-DF2, so their agreement shows little, and RPBE has no dispersion, so it binds large fragments too weakly. A star marks what is adsorbed. Each fragment is alone in its cell on a clean face, where a film that grows is crowded and rough. Energies are electronic, with no zero-point energy unless they say so. Against 9 binding energies of H, O and small molecules on Ru, Rh and Ir, derived from measurements, the mean absolute error was 0.33 eV (29% of the mean size) in rev-vdW-DF2, 0.49 (43%) in r²SCAN+rVV10, 0.33 (29%) in optB88-vdW and 0.29 (25%) in RPBE. In rev-vdW-DF2, all of them were too strong. RPBE's error is mostly that of NH₃ and two alkanes, which it binds too weakly or not at all. In rev-vdW-DF2, 7 differences between them of over 0.2 eV (0.61 on average) were 25% off, and 100% had the right sign. So rev-vdW-DF2 missed our pass mark (0.2 eV and 25%, with differences under 50% off and 85% right in sign). Trends between faces are barely tested. No measured case had a halogen, a precursor or a large ligand, or was on Mo or a compound."], "members": [{"member": "Ir(100)", "rev-vdW-DF2": -0.26, "r²SCAN+rVV10": -0.36, "optB88-vdW": -0.33, "RPBE": -0.15}, {"member": "Ir(111)", "rev-vdW-DF2": 0.75, "r²SCAN+rVV10": 0.74, "optB88-vdW": 0.7, "RPBE": 0.74}], "agreement": {"margin": 0.05, "all methods but RPBE": {"on_each_member's_sign": {"agree": 2, "disagree": 0}, "on_each_pair's_order": {"agree": 1, "disagree": 0}}, "all methods": {"on_each_member's_sign": {"agree": 2, "disagree": 0}, "on_each_pair's_order": {"agree": 1, "disagree": 0}}, "r²SCAN+rVV10 against rev-vdW-DF2": {"on_each_member's_sign": {"agree": 2, "disagree": 0}, "on_each_pair's_order": {"agree": 1, "disagree": 0}, "mean_difference": -0.055, "mean_absolute_difference_as_percent_of_the_mean_size": 10.9, "mean_absolute_difference_in_changes_between_members_as_percent_of_their_mean_size": 8.9}, "optB88-vdW against rev-vdW-DF2": {"on_each_member's_sign": {"agree": 2, "disagree": 0}, "on_each_pair's_order": {"agree": 1, "disagree": 0}, "mean_difference": -0.06, "mean_absolute_difference_as_percent_of_the_mean_size": 11.9, "mean_absolute_difference_in_changes_between_members_as_percent_of_their_mean_size": 2.0}, "RPBE against rev-vdW-DF2": {"on_each_member's_sign": {"agree": 2, "disagree": 0}, "on_each_pair's_order": {"agree": 1, "disagree": 0}, "mean_difference": 0.05, "mean_absolute_difference_as_percent_of_the_mean_size": 11.9, "mean_absolute_difference_in_changes_between_members_as_percent_of_their_mean_size": 11.9}}}, {"quantity": "the barrier, as the rise from the reactants to the highest of them, the top and the products, in eV", "methods_and_checks": ["Plane-wave PAW DFT. rev-vdW-DF2 made the structures and vibrations, from starts that learned potentials proposed, and r²SCAN+rVV10, optB88-vdW and RPBE are single points on those structures. optB88-vdW is close kin to rev-vdW-DF2, so their agreement shows little, and RPBE has no dispersion, so it binds large fragments too weakly. A star marks what is adsorbed. Each fragment is alone in its cell on a clean face, where a film that grows is crowded and rough. Energies are electronic, with no zero-point energy unless they say so. Against 15 barriers of small molecules on Ru, Rh, Ir and NiAl, derived from measurements (three are those of functionals that match molecular beams, one of them RPBE), the mean absolute error was 0.41 eV (46% of the mean size) in rev-vdW-DF2, 0.50 (55%) in r²SCAN+rVV10, 0.35 (39%) in optB88-vdW and 0.16 (18%) in RPBE. On average rev-vdW-DF2 put the 7 from the gas 0.56 eV (77%) too low, the 5 splittings on the surface 0.29 eV (31%) too low and the 3 recombinations 0.28 eV (22%) too high. In rev-vdW-DF2, 29 differences between them of over 0.2 eV (0.87 on average) were 58% off, and 86% had the right sign. So rev-vdW-DF2 missed our pass mark (0.2 eV and 25%, with differences under 50% off and 85% right in sign). RPBE met it. Trends between faces are barely tested. No measured case had a halogen, a precursor or a large ligand, or was on Mo or a silicide."], "members": [{"member": "Ir(100)", "rev-vdW-DF2": 0.69, "r²SCAN+rVV10": 0.71, "optB88-vdW": 0.61, "RPBE": 0.79}, {"member": "Ir(111)", "rev-vdW-DF2": 0.89, "r²SCAN+rVV10": 0.89, "optB88-vdW": 0.86, "RPBE": 1.0}], "agreement": {"margin": 0.05, "all methods but RPBE": {"on_each_member's_sign": {"agree": 2, "disagree": 0}, "on_each_pair's_order": {"agree": 1, "disagree": 0}}, "all methods": {"on_each_member's_sign": {"agree": 2, "disagree": 0}, "on_each_pair's_order": {"agree": 1, "disagree": 0}}, "r²SCAN+rVV10 against rev-vdW-DF2": {"on_each_member's_sign": {"agree": 2, "disagree": 0}, "on_each_pair's_order": {"agree": 1, "disagree": 0}, "mean_difference": 0.01, "mean_absolute_difference_as_percent_of_the_mean_size": 1.3, "mean_absolute_difference_in_changes_between_members_as_percent_of_their_mean_size": 10.0}, "optB88-vdW against rev-vdW-DF2": {"on_each_member's_sign": {"agree": 2, "disagree": 0}, "on_each_pair's_order": {"agree": 1, "disagree": 0}, "mean_difference": -0.055, "mean_absolute_difference_as_percent_of_the_mean_size": 7.0, "mean_absolute_difference_in_changes_between_members_as_percent_of_their_mean_size": 25.0}, "RPBE against rev-vdW-DF2": {"on_each_member's_sign": {"agree": 2, "disagree": 0}, "on_each_pair's_order": {"agree": 1, "disagree": 0}, "mean_difference": 0.105, "mean_absolute_difference_as_percent_of_the_mean_size": 13.3, "mean_absolute_difference_in_changes_between_members_as_percent_of_their_mean_size": 5.0}}}]}